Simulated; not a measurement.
{"material": "NiSb on 3C-SiC(110)", "family": "contacts to silicon carbide", "design": {"semiconductor": "3C-SiC", "face": "(110)", "contact": "NiSb"}, "name": "NiSb on 3C-SiC(110)", "semiconductor": "3C-SiC", "semiconductor_face": "(110)", "contact": "NiSb", "contact_structure": "NiAs type", "contact_space_group": "P6_3/mmc", "spin": "none, so any magnetic order is left out", "terminating_element": null, "segregated_element": null, "method": "Periodic cells of alternating semiconductor and contact, each with two interfaces and its own orientation of the contact, which takes the strain. The learned potential PET-MAD chose each cell's endings and arrangement. Our DFT code then relaxed all but the semiconductor's middle in r²SCAN (PAW, 480 eV). A barrier joins r²SCAN's Fermi level to the bulk's HSE06 band edges through the electrostatic potential in that middle, with spin–orbit coupling in the valence edge. It and the interface energy are means of the cell's two interfaces. The interface energy is against the bulk semiconductor and the strained contact, whose strain energy is the learned potential's, at the chemical potentials given, which are in the middle of any range that is left free, and against the pure element for any added atoms. That with no reservoir has each cell at the potentials that favour it least, of those that the two crystals allow. A relaxation has settled once its forces are under 0.12 eV/Å and the next step promises under 0.03 eV, or once they are under 0.35 eV/Å and two steps have gained under 0.03 eV.", "check_against_measurements": {"summary": "This method failed its comparison with measurements on such contacts. Against 8 published barriers of cleanly laid or reacted contacts on bare 6H-SiC, it was 0.39 eV off (root mean square), and 0.18 eV too high on average. Seven more, on oxygen-covered 3C-SiC, were 0.71 eV too low. Over all 15, the difference between two contacts was 0.51 eV off, which is worse than the 0.41 eV of predicting none, and had the right sign in only 12 of 23 pairs that differ by 0.2 eV or more. Most compounds, and interface energies, are unchecked. The calculated gaps are 0.11 to 0.14 eV under the measured ones in Hara's thesis (Kyoto University). So these values are this method's, and aren't known to be a real contact's.", "properties": {}}, "notes": ["with one cell, the barrier is that of the arrangement found, and another search could give a different one", "every interface is clean and at 0 K; the search lets the outer 3 to 4 Å of each crystal mix, which for a reactive metal can take up most or all of the contact, as that may be only 11 Å thick", "the search is short and can miss the lowest arrangement, and the barriers have no image lowering or band bending", "the k-mesh is shifted to leave out the zone's centre, so states at a band's very edge aren't sampled; a negative barrier means that the Fermi level lies in the band, and its size is rough", "VASP supplied the band edges' small steps from the k-mesh to the true extrema, and the spin–orbit shift"], "electron_barrier_eV": 0.74, "hole_barrier_eV": 1.48, "hse06_band_gap_eV": 2.22, "interface_energy_J_per_m2": 2.09, "interface_energy_with_no_reservoir_J_per_m2": 2.56, "values_are": "means over the cells", "cells_without_a_result": 0, "barrier_standard_error_eV": 0.27, "barrier_standard_error_is": "from the 0.27 eV by which such a contact's cells usually scatter", "chemical_potentials_against_the_elements_eV": {"Si": -0.36, "C": -0.36, "Ni": -0.25, "Sb": -0.25}, "cells": [{"contact_face": "(10-10)", "contact_strains_percent": [4.2, -4.1], "area_angstrom2": 40.2, "formula": "C42Ni21Sb16Si45", "electron_barrier_eV": 0.74, "hole_barrier_eV": 1.48, "interface_energy_J_per_m2": 2.09, "rough_electron_barriers_at_the_semiconductors_upper_and_lower_faces_from_the_field_in_its_middle_eV": [0.94, 0.55], "k_mesh": [6, 4, 1], "largest_force_eV_per_angstrom": 0.051, "relaxation_settled": true, "thickest_mixed_layer_angstrom": 0.0, "contact_atoms": 37, "contact_atoms_over_3.6_angstrom_from_the_semiconductors": 25, "structure_from_the_learned_potential": {"lattice_angstrom": [[3.079, 4.354, 0.0], [-6.157, 4.354, 0.0], [-2.882, 1.397, 38.151]], "species": ["Sb", "Sb", "Sb", "Sb", "Ni", "Ni", "Ni", "Ni", "Si", "C", "C", "Si", "Si", "Si", "Si", "C", "Si", "C", "C", "C", "Si", "C", "Si", "Si", "C", "Si", "C", "C", "C", "Si", "Si", "Si", "C", "Si", "C", "Si", "C", "Si", "C", "Si", "C", "Si", "C", "Si", "C", "Si", "C", "Si", "C", "Si", "C", "Si", "C", "Si", "C", "Si", "C", "Si", "C", "Si", "C", "Si", "C", "Si", "C", "Si", "C", "Si", "C", "Si", "C", "Si", "C", "Si", "C", "Si", "C", "Si", "C", "Si", "C", "Si", "C", "Si", "C", "C", "Si", "C", "C", "Si", "Si", "Si", "C", "Si", "Si", "Ni", "Ni", "Ni", "Ni", "Ni", "Sb", "Sb", "Sb", "Sb", "Ni", "Ni", "Ni", "Ni", "Sb", "Sb", "Sb", "Sb", "Ni", "Ni", "Ni", "Ni", "Sb", "Sb", "Sb", "Sb", "Ni", "Ni", "Ni", "Ni"], "cartesian_positions_angstrom": [[-1.735, 3.198, -15.231], [-4.875, 5.303, -15.137], [-2.059, 6.293, -14.181], [1.347, 4.421, -13.914], [-2.792, 2.235, -13.213], [-1.015, 4.32, -12.944], [-3.884, 4.663, -12.873], [-3.047, 7.765, -12.31], [1.474, 2.09, -11.603], [-0.028, 3.211, -11.54], [-3.071, 3.363, -11.528], [-1.439, 6.534, -11.488], [-1.541, 2.252, -11.423], [-3.076, 8.675, -10.115], [0.0, 4.314, -10.028], [1.519, 5.408, -10.011], [-3.083, 4.392, -9.996], [-4.627, 5.455, -9.989], [-1.524, 5.431, -9.984], [-3.078, 7.617, -8.512], [1.531, 2.183, -8.464], [-3.072, 3.275, -8.469], [-1.542, 2.168, -8.46], [-1.53, 6.543, -8.458], [-0.008, 3.259, -8.464], [0.002, -0.0, -6.95], [-4.617, 5.443, -6.93], [-1.538, 5.449, -6.925], [-1.541, 1.082, -6.93], [-0.005, 4.353, -6.926], [-3.075, 4.359, -6.923], [-1.54, 6.535, -5.385], [-3.077, 3.266, -5.388], [-4.618, 6.53, -5.389], [-3.08, 7.622, -5.4], [-1.539, 2.175, -5.388], [-0.001, 3.264, -5.388], [-3.079, 4.354, -3.848], [-1.539, 5.442, -3.848], [-6.157, 4.354, -3.848], [-4.618, 5.442, -3.848], [0.0, 4.354, -3.848], [-1.539, 1.088, -3.848], [-1.539, 6.531, -2.309], [-3.079, 3.265, -2.309], [-4.618, 6.531, -2.309], [-3.079, 7.619, -2.309], [-1.539, 2.177, -2.309], [0.0, 3.265, -2.309], [-3.079, 4.354, -0.77], [-1.539, 5.442, -0.77], [-6.157, 4.354, -0.77], [-4.618, 5.442, -0.77], [0.0, 4.354, -0.77], [-1.539, 1.088, -0.77], [-1.539, 6.531, 0.77], [-3.079, 3.265, 0.77], [-4.618, 6.531, 0.77], [-3.079, 7.619, 0.77], [-1.539, 2.177, 0.77], [0.0, 3.265, 0.77], [-3.079, 4.354, 2.309], [-1.539, 5.442, 2.309], [-6.157, 4.354, 2.309], [-4.618, 5.442, 2.309], [0.0, 4.354, 2.309], [-1.539, 1.088, 2.309], [-1.539, 6.531, 3.848], [-3.079, 3.265, 3.848], [-4.618, 6.531, 3.848], [-3.079, 7.619, 3.848], [-1.539, 2.177, 3.848], [0.0, 3.265, 3.848], [-3.082, 4.35, 5.397], [-1.546, 5.446, 5.402], [-6.15, 4.351, 5.407], [-4.613, 5.444, 5.384], [-0.004, 4.36, 5.378], [-1.538, 1.082, 5.372], [-1.536, 2.179, 6.897], [0.001, 3.262, 6.893], [1.543, 2.189, 6.917], [-3.091, 3.248, 6.93], [-1.547, 6.519, 6.98], [-3.068, 7.626, 6.975], [1.537, 5.414, 8.404], [-0.002, 4.338, 8.438], [-4.613, 5.488, 8.459], [-1.552, 5.385, 8.482], [-3.107, 4.329, 8.49], [-6.134, 4.355, 8.562], [-1.542, 2.22, 9.848], [-0.012, 3.263, 9.948], [1.566, 2.295, 9.97], [-1.589, 5.906, 10.329], [-3.308, 3.332, 10.515], [-2.821, 7.795, 10.73], [-1.043, 3.941, 11.505], [-3.662, 5.513, 11.656], [0.724, 5.651, 11.711], [0.021, 1.13, 12.596], [-3.078, 3.436, 12.976], [-3.085, 6.785, 13.755], [-0.074, 4.482, 13.846], [-0.837, 6.702, 15.038], [2.282, 4.512, 14.981], [-2.329, 4.563, 15.129], [0.727, 2.305, 14.913], [-1.573, 2.317, 16.162], [-4.654, 4.56, 16.19], [-1.563, 5.654, 17.292], [1.491, 3.418, 17.219], [-2.342, 7.809, 18.418], [0.73, 5.618, 18.419], [-3.878, 5.633, 18.449], [-0.813, 3.444, 18.387], [-3.09, 3.473, 19.614], [-0.064, 1.244, 19.541], [-3.09, 6.726, 20.684], [-0.048, 4.554, 20.646], [2.256, 4.536, 21.84], [-0.778, 6.72, 21.837], [0.678, 2.353, 21.673], [-2.276, 4.576, 21.952]]}, "structure_relaxed_in_r2scan": {"lattice_angstrom": [[3.079, 4.354, 0.0], [-6.157, 4.354, 0.0], [-2.851, 1.363, 38.203]], "species": ["Sb", "Sb", "Sb", "Sb", "Ni", "Ni", "Ni", "Ni", "Si", "C", "C", "Si", "Si", "Si", "Si", "C", "Si", "C", "C", "C", "Si", "C", "Si", "Si", "C", "Si", "C", "C", "C", "Si", "Si", "Si", "C", "Si", "C", "Si", "C", "Si", "C", "Si", "C", "Si", "C", "Si", "C", "Si", "C", "Si", "C", "Si", "C", "Si", "C", "Si", "C", "Si", "C", "Si", "C", "Si", "C", "Si", "C", "Si", "C", "Si", "C", "Si", "C", "Si", "C", "Si", "C", "Si", "C", "Si", "C", "Si", "C", "Si", "C", "Si", "C", "Si", "C", "C", "Si", "C", "C", "Si", "Si", "Si", "C", "Si", "Si", "Ni", "Ni", "Ni", "Ni", "Ni", "Sb", "Sb", "Sb", "Sb", "Ni", "Ni", "Ni", "Ni", "Sb", "Sb", "Sb", "Sb", "Ni", "Ni", "Ni", "Ni", "Sb", "Sb", "Sb", "Sb", "Ni", "Ni", "Ni", "Ni"], "cartesian_positions_angstrom": [[-1.766, 3.207, -15.24], [-4.905, 5.31, -15.106], [-2.049, 6.339, -14.196], [1.347, 4.416, -13.94], [-2.815, 2.21, -13.188], [-1.015, 4.278, -12.996], [-3.842, 4.682, -12.876], [-3.038, 7.777, -12.281], [1.486, 2.078, -11.601], [-0.012, 3.206, -11.537], [-3.076, 3.36, -11.52], [-1.438, 6.519, -11.483], [-1.532, 2.251, -11.42], [-3.077, 8.681, -10.096], [0.007, 4.312, -10.026], [1.52, 5.408, -10.007], [-3.08, 4.387, -9.995], [-4.622, 5.448, -9.982], [-1.519, 5.428, -9.983], [-3.078, 7.615, -8.505], [1.532, 2.179, -8.458], [-3.072, 3.273, -8.466], [-1.541, 2.17, -8.459], [-1.531, 6.542, -8.456], [-0.006, 3.257, -8.461], [0.002, -0.001, -6.947], [-4.616, 5.441, -6.926], [-1.538, 5.446, -6.925], [-1.541, 1.082, -6.93], [-0.004, 4.351, -6.926], [-3.076, 4.357, -6.923], [-1.539, 6.532, -5.385], [-3.077, 3.265, -5.388], [-4.618, 6.53, -5.386], [-3.079, 7.62, -5.399], [-1.538, 2.174, -5.386], [-0.001, 3.264, -5.389], [-3.079, 4.354, -3.848], [-1.539, 5.442, -3.848], [-6.157, 4.354, -3.848], [-4.618, 5.442, -3.848], [0.0, 4.354, -3.848], [-1.539, 1.088, -3.848], [-1.539, 6.531, -2.309], [-3.079, 3.265, -2.309], [-4.618, 6.531, -2.309], [-3.079, 7.619, -2.309], [-1.539, 2.177, -2.309], [0.0, 3.265, -2.309], [-3.079, 4.354, -0.77], [-1.539, 5.442, -0.77], [-6.157, 4.354, -0.77], [-4.618, 5.442, -0.77], [0.0, 4.354, -0.77], [-1.539, 1.088, -0.77], [-1.539, 6.531, 0.77], [-3.079, 3.265, 0.77], [-4.618, 6.531, 0.77], [-3.079, 7.619, 0.77], [-1.539, 2.177, 0.77], [0.0, 3.265, 0.77], [-3.079, 4.354, 2.309], [-1.539, 5.442, 2.309], [-6.157, 4.354, 2.309], [-4.618, 5.442, 2.309], [0.0, 4.354, 2.309], [-1.539, 1.088, 2.309], [-1.539, 6.531, 3.848], [-3.079, 3.265, 3.848], [-4.618, 6.531, 3.848], [-3.079, 7.619, 3.848], [-1.539, 2.177, 3.848], [0.0, 3.265, 3.848], [-3.084, 4.351, 5.392], [-1.549, 5.443, 5.398], [-6.154, 4.353, 5.404], [-4.617, 5.442, 5.382], [-0.008, 4.358, 5.376], [-1.542, 1.08, 5.373], [-1.546, 2.176, 6.891], [-0.007, 3.258, 6.889], [1.535, 2.187, 6.909], [-3.095, 3.249, 6.922], [-1.552, 6.522, 6.961], [-3.078, 7.623, 6.968], [1.518, 5.417, 8.409], [-0.016, 4.339, 8.424], [-4.62, 5.471, 8.446], [-1.557, 5.39, 8.469], [-3.104, 4.32, 8.479], [-6.154, 4.352, 8.555], [-1.569, 2.226, 9.844], [-0.021, 3.24, 9.918], [1.55, 2.252, 9.958], [-1.574, 5.958, 10.286], [-3.293, 3.386, 10.528], [-2.879, 7.8, 10.743], [-1.008, 3.991, 11.463], [-3.638, 5.536, 11.673], [0.74, 5.683, 11.738], [0.039, 1.12, 12.604], [-3.038, 3.46, 12.975], [-3.057, 6.819, 13.738], [-0.058, 4.484, 13.835], [-0.82, 6.718, 15.039], [2.314, 4.518, 15.01], [-2.297, 4.557, 15.15], [0.754, 2.327, 14.93], [-1.565, 2.307, 16.182], [-4.628, 4.579, 16.218], [-1.553, 5.67, 17.295], [1.506, 3.417, 17.233], [-2.332, 7.816, 18.438], [0.737, 5.615, 18.437], [-3.872, 5.638, 18.494], [-0.809, 3.448, 18.394], [-3.082, 3.468, 19.656], [-0.068, 1.249, 19.584], [-3.085, 6.724, 20.718], [-0.045, 4.552, 20.656], [2.25, 4.527, 21.869], [-0.775, 6.713, 21.852], [0.666, 2.363, 21.732], [-2.264, 4.566, 21.991]]}}], "notes_on_the_results": {"notes": ["the search could add or remove atoms at the chemical potentials given, as if from a reservoir, and the interface energy includes what that gained; had the two crystals been their only source, with pure elements left over, the same cells would give 2.56 J/m², or less if those elements reacted in turn"]}, "run_times": ["structure search with the learned potential PET-MAD (124 atoms): 503 s on 16 vCPUs (Intel Xeon).", "r²SCAN relaxation in our DFT code (124 atoms): 175 s on 16 vCPUs (Intel Xeon).", "r²SCAN single point in our DFT code (124 atoms): 885 s on 16 vCPUs (Intel Xeon)."]}